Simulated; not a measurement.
{"formula": "Ga2Te2Se", "space_group": "Cc", "property": "infrared spectrum", "method": {"name": "r²SCAN+rVV10, from the harmonic vibrations at Γ and the Born charges, with the response to a field in r²SCAN", "program": "dft", "known_error": "In our tests of r²SCAN on 200 measured infrared and Raman lines of 41 crystals, half of the frequencies were within 1.6% and nine in ten within 7%, soft ones worst, but no intensity was compared with a measurement."}, "notes": ["By symmetry, the optical modes are 13A′ + 14A″, seen in both Raman and infrared spectra.", "Only a few kinds of bond are examined in naming a mode's motion, so it may also stretch others.", "The lines are at their harmonic, transverse frequencies. Stability away from Γ wasn't calculated. Intensities are areas, averaged over directions and for a mole of the formula as it's written. A relative one has the largest as 100. Brackets give the direction of the field that is absorbed. Only the main shares of the kinetic energy are given.", "The values leave out spin–orbit coupling.", "The remaining notes are on the crystal's structure and ground state.", "Without spin–orbit coupling, a narrow gap in r²SCAN+rVV10 of a compound of Sb, Te, Hg or Tl can be too wide as well as too narrow."], "values": {"infrared_active_lines": 27, "strongest_line_cm-1": 190, "its_intensity_km_per_mol": 223, "total_intensity_km_per_mol": 931, "highest_polar_longitudinal_frequency_cm-1": 251, "lines": [{"frequency_cm-1": 45, "symmetry": "A′ (⊥ b)", "relative_intensity": 3, "raman_active": true, "kinetic_energy": "Te 57%, Ga 29%"}, {"frequency_cm-1": 48, "symmetry": "A″ (∥ b)", "relative_intensity": 0, "raman_active": true, "kinetic_energy": "Te 62%, Ga 27%"}, {"frequency_cm-1": 51, "symmetry": "A′ (⊥ b)", "relative_intensity": 4, "raman_active": true, "kinetic_energy": "Te 81%, Ga 16%"}, {"frequency_cm-1": 59, "symmetry": "A″ (∥ b)", "relative_intensity": 0, "raman_active": true, "kinetic_energy": "Te 77%, Ga 21%"}, {"frequency_cm-1": 71, "symmetry": "A″ (∥ b)", "relative_intensity": 0, "raman_active": true, "kinetic_energy": "Te 47%, Ga 36%, Se 17%"}, {"frequency_cm-1": 72, "symmetry": "A′ (⊥ b)", "relative_intensity": 0, "raman_active": true, "kinetic_energy": "Te 49%, Ga 32%, Se 19%"}, {"frequency_cm-1": 84, "symmetry": "A′ (⊥ b)", "relative_intensity": 0, "raman_active": true, "kinetic_energy": "Ga 47%, Te 35%, Se 19%"}, {"frequency_cm-1": 85, "symmetry": "A″ (∥ b)", "relative_intensity": 1, "raman_active": true, "kinetic_energy": "Te 76%, Ga 20%"}, {"frequency_cm-1": 92, "symmetry": "A′ (⊥ b)", "relative_intensity": 4, "raman_active": true, "kinetic_energy": "Te 40%, Ga 38%, Se 22%"}, {"frequency_cm-1": 97, "symmetry": "A″ (∥ b)", "relative_intensity": 1, "raman_active": true, "kinetic_energy": "Te 45%, Ga 35%, Se 20%"}, {"frequency_cm-1": 108, "symmetry": "A″ (∥ b)", "relative_intensity": 0, "raman_active": true, "kinetic_energy": "Se 52%, Ga 27%, Te 20%"}, {"frequency_cm-1": 123, "symmetry": "A′ (⊥ b)", "relative_intensity": 2, "raman_active": true, "kinetic_energy": "Te 55%, Se 38%"}, {"frequency_cm-1": 150, "symmetry": "A″ (∥ b)", "relative_intensity": 2, "raman_active": true, "kinetic_energy": "Te 76%"}, {"frequency_cm-1": 156, "symmetry": "A′ (⊥ b)", "relative_intensity": 1, "raman_active": true, "kinetic_energy": "Te 68%, Se 27%"}, {"frequency_cm-1": 160, "symmetry": "A″ (∥ b)", "relative_intensity": 0, "raman_active": true, "kinetic_energy": "Te 49%, Se 37%"}, {"frequency_cm-1": 183, "symmetry": "A′ (⊥ b)", "relative_intensity": 26, "raman_active": true, "kinetic_energy": "Ga 54%, Te 28%, Se 17%", "motion": "stretches Ga–Te"}, {"frequency_cm-1": 190, "symmetry": "A′ (⊥ b)", "relative_intensity": 100, "raman_active": true, "kinetic_energy": "Se 52%, Ga 42%", "motion": "stretches Ga–Se"}, {"frequency_cm-1": 192, "symmetry": "A″ (∥ b)", "relative_intensity": 0, "raman_active": true, "kinetic_energy": "Ga 53%, Se 34%", "motion": "stretches Ga–Te and Ga–Se"}, {"frequency_cm-1": 196, "symmetry": "A″ (∥ b)", "relative_intensity": 45, "raman_active": true, "kinetic_energy": "Ga 47%, Se 46%", "motion": "stretches Ga–Se"}, {"frequency_cm-1": 204, "symmetry": "A′ (⊥ b)", "relative_intensity": 60, "raman_active": true, "kinetic_energy": "Ga 71%, Te 16%", "motion": "stretches Ga–Te"}, {"frequency_cm-1": 206, "symmetry": "A″ (∥ b)", "relative_intensity": 2, "raman_active": true, "kinetic_energy": "Ga 73%, Se 17%", "motion": "stretches Ga–Se and Ga–Te"}, {"frequency_cm-1": 208, "symmetry": "A″ (∥ b)", "relative_intensity": 2, "raman_active": true, "kinetic_energy": "Ga 68%, Te 20%", "motion": "stretches Ga–Te"}, {"frequency_cm-1": 209, "symmetry": "A′ (⊥ b)", "relative_intensity": 28, "raman_active": true, "kinetic_energy": "Ga 57%, Se 31%", "motion": "stretches Ga–Se and Ga–Te"}, {"frequency_cm-1": 229, "symmetry": "A′ (⊥ b)", "relative_intensity": 21, "raman_active": true, "kinetic_energy": "Ga 70%, Te 26%", "motion": "stretches Ga–Te"}, {"frequency_cm-1": 229, "symmetry": "A″ (∥ b)", "relative_intensity": 68, "raman_active": true, "kinetic_energy": "Ga 69%, Te 22%", "motion": "stretches Ga–Te"}, {"frequency_cm-1": 238, "symmetry": "A″ (∥ b)", "relative_intensity": 16, "raman_active": true, "kinetic_energy": "Ga 71%, Te 22%", "motion": "stretches Ga–Te"}, {"frequency_cm-1": 244, "symmetry": "A′ (⊥ b)", "relative_intensity": 28, "raman_active": true, "kinetic_energy": "Ga 73%, Te 19%", "motion": "stretches Ga–Te"}]}, "structure": {"cell": {"a": 12.319, "b": 7.003, "c": 7.669, "beta": 119.77}, "sites": [["Ga", "4a", 0, 0.078, 0], ["Ga", "4a", 0.1539, 0.4163, 0.4777], ["Te", "4a", 0.2122, 0.0864, 0.6356], ["Te", "4a", 0.3609, 0.3778, 0.1048], ["Se", "4a", 0.0268, 0.4186, 0.1053]], "relaxed_in": "r²SCAN+rVV10", "starting_structure": "a calculated one from the Open Quantum Materials Database"}, "ground_state": {"method": "r²SCAN+rVV10", "program": "dft", "energy_above_hull_meV_per_atom": 35, "magnetic_order": "none"}, "notes_on_the_results": {"notes": ["The Born charges, as means over directions and each element's atoms, are 2.59 for Ga, −1.46 for Te and −2.25 for Se. A line's dipole needn't follow from the mean Born charges, since their principal values run from −2.40 to −0.12 for Te and from −3.06 to −1.09 for Se.", "The remaining notes are on the crystal's structure and ground state.", "Another structure of this formula, one from OQMD in space group Cc too but with its atoms arranged differently, lies 20 meV per atom below the crystal."]}, "run_times": {"this_property": ["r²SCAN+rVV10 finite-difference Γ-point phonons with their ground state (10 atoms, 135 k-points): 5.9 min on 16 vCPUs (Intel Xeon).", "r²SCAN DFPT permittivity and Born charges with their ground state (10 atoms, 135 k-points, further k-points of its own for the field's response): 3.8 min on 16 vCPUs (Intel Xeon).", "Together these used 2.6 vCPU-hours."]}}